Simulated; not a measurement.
{"formula": "Zn2NF", "space_group": "Pna2_1", "property": "Seebeck coefficient against doping and temperature", "of": {"carriers": "holes"}, "method": {"name": "Boltzmann equation at a constant relaxation time, on HSE06's bands with spin–orbit coupling, as our own script fitted them to its levels and r²SCAN's", "program": "The DFT code and BoltzTraP2 26.3.1", "known_error": "In our only tests with gaps over 1 eV in r²SCAN, on three oxides and TiCoSb, whose gaps reach 2.2 eV, it fell short of all 14 measured coefficients, typically by a third."}, "notes": ["BoltzTraP2 interpolated the bands from 142 k-points that symmetry leaves distinct, and misses further points near the edges by about 1 meV.", "Each mass is that of one parabolic band with as many holes and the same conductivity or Seebeck coefficient.", "The values without an axis are for grains of all orientations side by side.", "While one sign of carrier conducts, the coefficient depends on how the relaxation time changes with energy, and not on its length. The second set of values has scattering in proportion to the density of states, which in doped crystals missed measurements by more, nearly always falling short, and sometimes had the wrong sign.", "Doping only moves the Fermi level in the static crystal's bands, which is crude at 10²¹ per cm³. Phonon drag and polarons are left out, and whether the crystal can be so doped or so heated isn't calculated.", "The remaining notes are on the crystal's structure and ground state.", "The gap in r²SCAN is typically 20 to 30% too narrow, by our tests."], "caution": "Some of these results are doubtful; see the notes after them.", "structure": {"cell": {"a": 5.866, "b": 7.356, "c": 6.004}, "sites": [["Zn", "4a", 0.0285, 0.0037, 0], ["Zn", "4a", 0.0877, 0.6522, 0.2461], ["N", "4a", 0.0846, 0.1242, 0.7369], ["F", "4a", 0.0782, 0.5373, 0.5702]], "relaxed_in": "r²SCAN", "starting_structure": "a guess, made by putting other elements into another crystal's structure, and relaxing or resizing it with learned potentials"}, "values": {"net_doping_per_cm3": [1e+18, 1e+19, 1e+20, 1e+21], "seebeck_coefficient_microvolt_per_K": {"300 K": [722, 523, 325, 134], "600 K": [787, 588, 390, 192], "900 K": [817, 618, 420, 221]}, "seebeck_coefficient_with_scattering_by_density_of_states_microvolt_per_K": {"300 K": [696, 497, 300, 111], "600 K": [766, 567, 369, 176], "900 K": [800, 602, 404, 206]}, "seebeck_coefficient_by_axis_microvolt_per_K": {"a": {"300 K": [730, 532, 334, 145], "600 K": [798, 600, 401, 203], "900 K": [824, 625, 426, 226]}, "b": {"300 K": [713, 514, 315, 115], "600 K": [762, 564, 365, 165], "900 K": [790, 592, 393, 194]}, "c": {"300 K": [698, 500, 301, 106], "600 K": [752, 554, 356, 158], "900 K": [804, 606, 408, 216]}}, "conductivity_over_relaxation_time_1e18_per_ohm_m_s": {"300 K": [0.0071, 0.071, 0.71, 7.7], "600 K": [0.0076, 0.076, 0.76, 7.7], "900 K": [0.0074, 0.074, 0.74, 7.4]}, "conductivity_over_relaxation_time_by_axis_1e18_per_ohm_m_s": {"a": {"300 K": [0.014, 0.14, 1.4, 16], "600 K": [0.016, 0.16, 1.6, 17], "900 K": [0.017, 0.17, 1.7, 17]}, "b": {"300 K": [0.0036, 0.036, 0.36, 3.7], "600 K": [0.0033, 0.033, 0.33, 3.1], "900 K": [0.0029, 0.029, 0.29, 2.7]}, "c": {"300 K": [0.0036, 0.036, 0.36, 3.4], "600 K": [0.003, 0.03, 0.3, 2.7], "900 K": [0.0026, 0.026, 0.26, 2.4]}}, "fermi_level_below_the_valence_band_top_eV": {"300 K": [-0.16, -0.1, -0.03, 0.05], "600 K": [-0.35, -0.24, -0.11, 0.03], "900 K": [-0.57, -0.39, -0.21, -0.01]}, "conductivity_mass_in_electron_masses": {"300 K": [4.0, 4.0, 3.9, 3.6], "600 K": [3.7, 3.7, 3.7, 3.6], "900 K": [3.8, 3.8, 3.8, 3.8]}, "seebeck_mass_in_electron_masses": {"300 K": [5.8, 5.8, 5.8, 5.2], "600 K": [4.8, 4.8, 4.8, 4.5], "900 K": [4.1, 4.1, 4.1, 3.8]}, "highest_power_factor_over_relaxation_time_1e10_W_per_m_K2_s": {"300 K": 14, "600 K": 29, "900 K": 36}, "doping_at_that_power_factor_per_cm3": {"300 K": 9e+20, "600 K": 1e+21, "900 K": 1e+21}, "seebeck_coefficient_at_that_power_factor_microvolt_per_K": {"300 K": 146, "600 K": 192, "900 K": 221}, "gap_of_these_bands_eV": 3.15}, "ground_state": {"method": "r²SCAN", "program": "dft", "energy_above_hull_meV_per_atom": 8, "magnetic_order": "none"}, "notes_on_the_results": {"notes": ["The bands are r²SCAN's, corrected by a fit to HSE06's own levels at 38 k-points. Near the edges the fit misses a point that is left out of it by about 1 meV, on average.", "The bands have a gap of 3.15 eV, against a gap of 2.03 eV in r²SCAN with spin–orbit coupling.", "Within 0.3 eV of their top, the valence bands have maxima at Γ (one valley) and at the zone-boundary point k = (0, 0.5, 0) (one valley, in one spin–orbit branch, 0.08 eV lower). Here k is in the reciprocal axes of the conventional cell. Valleys with a barrier of under 15 meV between them count as one. Where the coupling parts the spins, a valley that is named for a point may lie beside it.", "The highest power factor is sought among the dopings of 10¹⁷ to 10²¹ per cm³ that give the coefficient the carriers' own sign, and leave the Fermi level within 0.5 eV of the gap. At 600 and 900 K it is still rising at one of those limits.", "The remaining notes are on the crystal's structure and ground state.", "The crystal lies 8 meV per atom above another structure of this formula, one from our own calculations in space group Pbam."]}, "run_times": {"this_property": ["r²SCAN+SOC single point with band energies, 4 runs (16 atoms, 36 k-points): from 12 s (bands at 8 k-points) to 52 s (bands at 105 k-points) on 16 vCPUs (AMD EPYC), summing to 1.9 min.", "Gaussian-process model of a hybrid's correction to the bands, 3 runs: 1 to 2 s each on 4 vCPUs (AMD EPYC), summing to 4 s.", "HSE06+SOC single point with band energies, 3 runs (16 atoms, 3×3×3 k-mesh, light settings): from 94 s (bands at 9 k-points) to 1.8 min (bands at 12 k-points) on 32 vCPUs (AMD EPYC), summing to 4.9 min.", "BoltzTraP2, band interpolation and Boltzmann transport (16 atoms, 12 bands, 142 irreducible k-points): 5 s on 4 vCPUs (AMD EPYC).", "BoltzTraP2, band interpolation and search for valleys (16 atoms, 12 bands, 142 irreducible k-points): 3 s on 4 vCPUs (AMD EPYC).", "Together these used 3.2 vCPU-hours."]}}